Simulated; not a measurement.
{"formula": "K2HfBr2Cl4", "space_group": "C2/m", "property": "spin–orbit splittings at the band edges", "method": {"name": "r²SCAN with spin–orbit coupling", "program": "dft", "known_error": "In our tests on 11 semiconductors with no atom heavier than tellurium, r²SCAN's split-off energies were typically 5% under the measured ones (in Carrier and Wei, arXiv:cond-mat/0403409), while its gaps are usually too narrow, and its spin splittings have had only one test against measurement (Sakano et al., arXiv:1205.3005)."}, "notes": ["The bands, and so the gap, were made self-consistent with spin–orbit coupling, with no atom moved.", "The crystal has an inversion, which with time reversal keeps every level twofold, so no band's spins are split.", "Coordinates of k are in the reciprocal axes of the conventional cell.", "The remaining notes are on the crystal's structure and ground state.", "The gap of a halide in r²SCAN+rVV10 is typically 25 to 35% too narrow, by our tests.", "With spin–orbit coupling a gap in r²SCAN+rVV10 is usually too narrow, so it needn't be nearer the real one than the gap without."], "values": {"r²SCAN_gap_without_the_coupling_eV": 4.22, "r²SCAN_gap_with_the_coupling_eV": 4.04, "valence_top_at": "near k = (0.03, 0, −0.13)", "conduction_bottom_at": "Γ", "valence_spin_splitting_meV": 0, "valence_spin_splitting_coefficient_α_eV_Å": 0, "conduction_split_off_energy_eV": 0.3, "conduction_spin_splitting_meV": 0, "conduction_spin_splitting_coefficient_α_eV_Å": 0}, "structure": {"cell": {"a": 12.504, "b": 7.031, "c": 7.184, "beta": 124.89}, "sites": [["K", "4i", 0.2472, 0, 0.7728], ["Hf", "2a", 0, 0, 0], ["Br", "4i", 0.2503, 0, 0.3182], ["Cl", "8j", 0.0339, 0.2445, 0.7965]], "relaxed_in": "r²SCAN+rVV10", "starting_structure": "a calculated one, made by putting other elements into a structure from the Materials Project or the Crystallography Open Database and relaxing it with the learned potential PET-OMat"}, "ground_state": {"method": "r²SCAN+rVV10", "program": "dft", "energy_above_hull_meV_per_atom": 6, "magnetic_order": "none"}, "notes_on_the_results": {"notes": ["Without the coupling, the conduction edge at Γ has three levels within 101 meV. With it, the second pair of levels there lies 62 meV higher than the first, and the third 338 meV higher. That fits one threefold level which the crystal field has split, with a split-off energy of 297 meV, though the levels' orbitals weren't examined.", "Without the coupling, the valence edge isn't a threefold level that lies clear of the other bands, so it gets no split-off energy."]}, "run_times": {"this_property": ["r²SCAN single point, 2 runs (9 atoms): 10 s (48 k-points) and 21 s (144 k-points) on 4 vCPUs (Intel Xeon).", "r²SCAN single point with band energies (9 atoms, 48 k-points, bands at 89 k-points): 14 s on 16 vCPUs (Intel Xeon).", "r²SCAN single point with band energies, 2 runs (9 atoms, 48 k-points): 10 s (bands at 10 k-points) and 15 s (bands at 39 k-points) on 4 vCPUs (Intel Xeon).", "r²SCAN+SOC single point with band energies (9 atoms, 48 k-points, with a search for the band edges over many further k-points): 23 s on 16 vCPUs (Intel Xeon).", "Together these used 14 vCPU-minutes."]}}